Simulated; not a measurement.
{"formula": "CaNbF6", "space_group": "C2", "property": "effective masses", "method": {"name": "r²SCAN without spin–orbit coupling or phonons, as the bare bands' conductivity masses, averaged over each edge's carriers at 300 K", "program": "The DFT code and BoltzTraP2 26.3.1"}, "notes": ["A carrier's mass is the harmonic mean over directions.", "The distance to the next band is the least at one k-point, among the states within 0.1 eV of the edge.", "A density-of-states mass is that of one band with both spins which would hold as many carriers.", "The moments are held in their order, which a real crystal may have lost at 300 K. Another order, even of nearly the same energy, can halve or double a heavy mass.", "Values are capped at 50 mₑ. A heavier mass is only rough, and the interpolation's noise can make it far too light.", "Coordinates of k are in the reciprocal axes of the conventional cell.", "The remaining notes are on the crystal's structure and ground state.", "r²SCAN can choose the wrong magnetic order, or give one to a crystal that really has none."], "caution": "Some of these results are doubtful; see the notes after them.", "structure": {"cell": {"a": 5.066, "b": 9.508, "c": 5.163, "beta": 90.76}, "sites": [["Ca", "2a", 0, 0, 0], ["Nb", "2b", 0, 0.3267, 0.5], ["F", "4c", 0.1264, 0.175, 0.7331], ["F", "4c", 0.1495, 0.477, 0.7285], ["F", "4c", 0.195, 0.8426, 0.734]], "relaxed_in": "r²SCAN", "starting_structure": "a calculated one from the Alexandria database"}, "values": {"electron_mass_mₑ": 29, "electron_masses_by_direction_mₑ": {"at 3° from c": 12, "at 3° from the normal to the bc plane": "over 50", "along b": "over 50"}, "electron_density_of_states_mass_mₑ": 18, "effective_density_of_conduction_states_at_300_K_per_cm3": 2e+21, "conduction_bottom_at": "near k = (0.43, 0, 0)", "distance_to_the_next_conduction_band_of_its_spin_eV": 0.0, "distance_to_the_conduction_bottom_of_the_other_spin_eV": 0.45, "hole_mass_mₑ": 26, "hole_masses_by_direction_mₑ": {"along a": 13, "along b": 37, "along c": "over 50"}, "hole_density_of_states_mass_mₑ": 11, "effective_density_of_valence_states_at_300_K_per_cm3": 8.9e+20, "valence_top_at": "Γ", "distance_to_the_next_valence_band_of_its_spin_eV": "over 3", "distance_to_the_valence_top_of_the_other_spin_eV": "over 3"}, "ground_state": {"method": "r²SCAN", "program": "dft", "energy_above_hull_meV_per_atom": 35, "magnetic_order": "ferromagnetic", "kind_of_order_is_decided_in_this_method": false}, "notes_on_the_results": {"notes": ["Electrons, whose edge lies at a point near k = (0.43, 0, 0): 11.5 mₑ at 3° from c, 87 at 3° from the normal to the bc plane and 150 along b, with a harmonic mean of 28.5. Their density-of-states mass, that of one band with both spins which would hold as many carriers as all their valleys do, is 18.2 mₑ. At the edge's own wavevector, the next band of its spin lies 0.10 eV higher. Among the states within 0.1 eV of the edge, that vertical distance falls to zero. The other spin's edge lies about 0.45 eV higher.", "Holes, whose edge lies at Γ: 12.9 mₑ along a, 37.1 along b and 83 along c, with a harmonic mean of 25.8. Their density-of-states mass, that of one band with both spins which would hold as many carriers as all their valleys do, is 10.8 mₑ. At the edge's own wavevector, the next band of its spin lies 5.58 eV lower. Among the states within 0.1 eV of the edge, that vertical distance falls to about 5.48 eV. The other spin's edge lies about 5.50 eV lower.", "The gap of these bands, 0.80 eV, is well under HSE06's, 2.34, so their edges may be other states than the real ones, or have other shapes.", "The remaining notes are on the crystal's structure and ground state.", "The crystal's relaxation began in space group P312 with 8 atoms in the primitive cell, and didn't keep that symmetry.", "Another structure of this formula, one built by analogy with a form of CaVF₆, in space group R-3, lies 6 meV per atom below the crystal.", "The magnetic order is undecided, since the lowest states are too close to rank with confidence.", "The gap depends on the order: in r²SCAN and on the same k-points, another state, with opposed spins and no net moment, has a gap that is 0.08 eV wider.", "Without a U, the gap in r²SCAN of a compound with moments on an open d shell can be several times too narrow."], "on_the_method": {"known_error": "We have no test on magnets or on bands as narrow as its electrons' and holes', whose masses depend strongly on the functional, and whose real carriers often hop as small polarons."}}, "run_times": {"this_property": ["r²SCAN single point with band energies, 5 runs (8 atoms, 320 k-points, spin-polarised): from 16 s (bands at 1 k-point) to 28 s (bands at 320 k-points) on 16 vCPUs (AMD EPYC), summing to 1.9 min.", "BoltzTraP2, band interpolation and Boltzmann transport (8 atoms, 4 bands, 240 irreducible k-points): 5 s on 4 vCPUs (AMD EPYC).", "Together these used 31 vCPU-minutes."]}}